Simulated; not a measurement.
{"formula": "TlNpVBr6", "space_group": "P-31c", "property": "refractive index and optical absorption", "method": {"name": "r²SCAN+U+rVV10 by independent particles, moved to HSE06's gap, without excitons, local fields, phonons or spin–orbit coupling", "program": "dft", "known_error": "We have no test on magnets, and in our tests on 54 other crystals with direct gaps over 1.2 eV, it missed the refractive index measured below the gap by 3% on average."}, "notes": ["Spin–orbit coupling, which is left out, splits a partly filled f shell, and may change the gap and this spectrum markedly.", "The onsets share the error of HSE06's gap. We have no test on such magnets, and in our tests on four magnetic dioxides of actinides HSE06 missed the measured gap by 0.3 eV on average.", "The remaining notes are on the crystal's structure and ground state.", "A partly filled 5f shell has several states in r²SCAN, and a calculation can end in one that is up to 0.1 eV per atom above the lowest, with another gap and another ranking of the magnetic orders.", "The ground state's moments on neptunium are the spins alone, without the orbital moments that spin–orbit coupling brings. The real moments on neptunium, and their order, may be quite different, or they may vanish.", "r²SCAN puts the filled 5f levels of neptunium too high and the empty ones too low, so the real gap may be much wider than r²SCAN's, as it was by 1.5 to 2 eV in our tests of three dioxides.", "With spin–orbit coupling a gap in r²SCAN+U+rVV10 is usually too narrow, so it needn't be nearer the real one than the gap without.", "r²SCAN+U+rVV10 can choose the wrong magnetic order, or give one to a crystal that really has none."], "caution": "Some of these results are doubtful; see the notes after them.", "structure": {"cell": {"a": 7.175, "c": 13.883}, "sites": [["Tl", "2b", 0, 0, 0], ["Np", "2c", "1/3", "2/3", 0.25], ["V", "2d", "2/3", "1/3", 0.25], ["Br", "12i", 0.025, 0.3804, 0.6357]], "relaxed_in": "r²SCAN+U+rVV10 (U = 1 eV on V)", "starting_structure": "a calculated one from the Alexandria database"}, "values": {"refractive_index_at_long_wavelengths": 1.87, "electronic_permittivity": 3.49, "refractive_index_at_589_nm": 1.91, "refractive_index_at_589_nm_by_polarisation": {"across c": 1.92, "along c": 1.89}, "birefringence_at_long_wavelengths": 0.039, "birefringence_at_589_nm": 0.045, "abbe_number": 30, "onset_of_direct_absorption_at_1_per_μm_eV": 4.26, "onset_above_band_gap_eV": 0.59, "onset_of_direct_absorption_at_10_per_μm_eV": 4.82, "direct_absorption_at_589_nm_per_μm": 0, "efficiency_of_an_ideal_solar_cell_0.5_μm_thick_by_direct_absorption_percent": 0.2}, "ground_state": {"method": "r²SCAN+U+rVV10", "program": "dft", "energy_above_hull_meV_per_atom": 76, "magnetic_order": "antiferromagnetic"}, "notes_on_the_results": {"notes": ["Every transition is moved up by 1.76 eV, which makes the least direct gap 3.68 eV, as in HSE06. That is also its band gap, to within 0.02 eV.", "The transition across r²SCAN+U+rVV10's least direct gap is forbidden or nearly so: its Kane energy 2|p|²/m is under 0.01 eV. The first transition at that point whose mean Kane energy is 1 eV or more lies 2.95 eV higher.", "Direct absorption that is under 1 per μm, but can still matter in a thick piece, begins at the least direct gap of 3.68 eV.", "Some polarisation reaches 1 per μm at 3.79 eV, but from 3.96 to 4.24 eV none does, and only at 4.58 eV do they all. By axis, it is first reached at 4.25 eV across c and 4.50 eV along c. In between, the strongest absorption falls back to 0.06 per μm, at 4.10 eV.", "Up to 11 eV, the mean ε₂, smoothed by 0.1 eV, has peaks of 1.8 at 5.0 eV and 5.6 at 8.2 eV.", "In a magnet one shift for all transitions is crude, and those within an ion's own shell, which colour many such crystals, are missing. Its magnetic order, with its orbitals, has less symmetry than the given structure, and so adds to any difference between polarisations. Domains, or warmth, would average that part out. With Tl and Np, spin–orbit coupling could lower the edge by anything from almost nothing to about 1.2 eV, and no value from this spectrum is corrected for that. If p, d or f levels of Tl and Np form a band edge, spin–orbit coupling mixes them, which can brighten a weak or forbidden transition, though not one that parity forbids, and can shrink the spread between polarisations. r²SCAN+U+rVV10 misplaces the f levels of Np, so the transitions from or to them are unreliable.", "The order of its spins splits polarisations that the given structure makes alike, so the spread of the onsets is unsure, and the birefringence may owe something to that order.", "A weaker band lies below the main absorption, and the onset at 1 per μm may be either's.", "The remaining notes are on the crystal's structure and ground state.", "In its magnetic order, a distortion strains the crystal by up to 1.1% and shifts atoms by up to 0.06 Å, which is averaged out in the structure that is given.", "The ground state's band edges weren't searched for again with spin–orbit coupling, so its gap with that may be too wide."]}, "run_times": {"this_property": ["HSE06 single point with band energies, 2 runs (36 atoms, 6 k-points, bands at 8 k-points, spin-polarised): 84 to 89 min each on 32 vCPUs (Intel Xeon).", "PBEsol+U single point, 2 runs (36 atoms, 2 k-points, spin-polarised): 61 s to 9.3 min each on 4 vCPUs (Intel Xeon).", "PBEsol+U search for the lowest filling of the orbitals (36 atoms, 2 k-points, spin-polarised, light settings): 4.0 min on 4 vCPUs (Intel Xeon).", "r²SCAN+U+rVV10 single point with independent-particle optics (36 atoms, 48 k-points, 278 empty bands, k·p interpolation between the k-points, spin-polarised): 2.3 h on 32 vCPUs (Intel Xeon).", "r²SCAN+U+rVV10 single point with independent-particle optics (36 atoms, 48 k-points, 1 k-point for the optics, 140 empty bands, spin-polarised): 16 min on 16 vCPUs (Intel Xeon).", "Together these used 171 vCPU-hours."]}}